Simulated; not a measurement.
{"formula": "B4C", "space_group": "Cm", "property": "the electronic and static permittivities, Born charges and optical vibrations at Γ", "method": {"name": "the dielectric response, starting from the crystal as relaxed in HSE06+D3", "program": "our DFT code", "run_in": "HSE06+D3", "as_run": ["Our DFT code calculated the response to a field and the vibrations at Γ by perturbation theory in HSE06+D3, for the relaxed crystal. The force constants come from a coarser k-mesh than usual, and are corrected by the change that r²SCAN shows between the two."], "by_quantity": ["birefringence: HSE06+D3, of the electrons alone, at long wavelengths; in size", "refractive index: HSE06+D3, of the electrons alone, at long wavelengths"], "in_general": "Perturbation theory gives the electronic permittivity and, except in most magnets, the Born charges. Where it can't take the ground state's functional, another stands in. Harmonic vibrations give the ions' part. Against measurements, r²SCAN's electronic permittivity was typically 5% off (HSE06's 2%), at worst 31% high or 66% low, and the top frequency 3%. Across 120 crystals, r²SCAN's static permittivity was typically 4% off below 20, and 21% above. Our DFT code gives the electrons' response and force constants. A repeat uses VASP. Our own scripts take slopes where runs give only forces or Berry phases, impose symmetry and sum rules, find the modes, and apply Gonze and Lee's formulas.", "caveats": ["Real boron carbide has mostly B₁₁C icosahedra and C–B–C chains, and is rhombohedral because the C takes different places in different icosahedra. In this ordered monoclinic model it always takes the same."]}, "notes": ["Our DFT code calculated the response to a field and the vibrations at Γ by perturbation theory in HSE06+D3, for the relaxed crystal. The force constants come from a coarser k-mesh than usual, and are corrected by the change that r²SCAN shows between the two."], "structure": {"cell": {"a": 8.679, "b": 5.548, "c": 4.999, "beta": 118.75}, "sites": [["B", "2a", 0, 0, 0], ["B", "2a", 0.1848, 0, 0.6575], ["B", "2a", 0.383, 0, 0.6312], ["B", "2a", 0.6937, 0, 0.8078], ["B", "4b", 0.0245, 0.1624, 0.3245], ["B", "4b", 0.1325, 0.2567, 0.1183], ["B", "4b", 0.2506, 0.2544, 0.5142], ["B", "4b", 0.3562, 0.1609, 0.3034], ["C", "2a", 0.1965, 0, 0.995], ["C", "2a", 0.572, 0, 0.9236], ["C", "2a", 0.8183, 0, 0.7001]], "relaxed_in": "HSE06+D3", "starting_structure": "a calculated one from the Materials Project"}, "values": {"electronic_permittivity": 6.5, "static_permittivity": 7.6, "refractive_index": 2.55, "birefringence": 0.032, "lowest_optical_vibration_at_Γ_in_cm⁻¹": 379, "highest_vibration_at_Γ_without_the_longitudinal_shift_in_cm⁻¹": 1642, "highest_vibration_at_Γ_with_the_longitudinal_shift_in_cm⁻¹": 1674}, "notes_on_the_results": {"notes": ["Electronic permittivity ε∞, with the ions held: 6.56 along b, and from 6.40 to 6.56 in the plane of a and c, with a mean of 6.50. Well below the gap and above the vibrations, the mean gives a refractive index of 2.550, and the birefringence is 0.032.", "Born charges in e, as means over directions, with their range over an element's sites: B −0.20 to +2.43, C −1.86 to −0.69.", "Static permittivity, with the ions free and the cell held: 8.04 along b, and from 6.94 to 7.88 in the plane of a and c, with a mean of 7.62. Of the 1.11 that the ions add to the mean, 0.31 comes from the vibration at 379 cm⁻¹ (kinetic energy 94% B) and 0.30 from that at 417 cm⁻¹ (98% B). The polar vibrations' mean frequency, weighted by what each adds and taken over inverse squares, is 499 cm⁻¹.", "Optical vibrations at Γ, without the longitudinal shift, run from 379 to 1642 cm⁻¹, and number 42. The lowest one's kinetic energy is 94% B, and the highest one's 64% B and 36% C. With the field that a long polar wave brings, the highest frequency in any direction is 1674 cm⁻¹."]}, "run_times": {"this_calculation": ["Our DFT code, HSE06+D3 DFPT Γ-point phonons with their ground state (15 atoms, 36 k-points): 16 min on 16 vCPUs (Intel Xeon).", "Our DFT code, r²SCAN DFPT Γ-point phonons with their ground state, 2 runs (15 atoms): 42 s (36 k-points) and 1.9 min (80 k-points) on 16 vCPUs.", "Our DFT code, HSE06 single point (15 atoms, 24 k-points): 15 s on 16 vCPUs (Intel Xeon).", "Our DFT code, HSE06 DFPT permittivity and Born charges with their ground state (15 atoms, 24 k-points): 56 s on 16 vCPUs (Intel Xeon).", "Our DFT code, HSE06 DFPT permittivity and Born charges with their ground state (15 atoms, 105 k-points, 288-point k-mesh for the field's response in a reduced basis, 3×3×3 k-mesh for the exact exchange in that response): 32 min on 32 vCPUs (Intel Xeon).", "Together these used 22 vCPU-hours."]}}